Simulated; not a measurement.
{"formula": "Cs4RbKSb2", "space_group": "P-6m2", "property": "refractive index and optical absorption", "method": {"name": "r²SCAN+rVV10 by independent particles, moved to HSE06's gap, without excitons, local fields, phonons or spin–orbit coupling", "program": "dft", "known_error": "In our tests on 54 crystals with direct gaps over 1.2 eV, it missed the refractive index measured below the gap by 3% on average, while Abbe numbers were about a quarter too high, and absorption near the edge was often only half the measured."}, "notes": ["If p, d or f levels of Sb form a band edge, spin–orbit coupling mixes them, which can brighten a weak or forbidden transition, though not one that parity forbids, and can shrink the spread between polarisations."], "caution": "Some of these results are doubtful; see the notes after them.", "structure": {"cell": {"a": 6.277, "c": 11.813}, "sites": [["Cs", "2g", 0, 0, 0.3343], ["Cs", "2h", "1/3", "2/3", 0.1653], ["Rb", "1e", "2/3", "1/3", 0], ["K", "1f", "2/3", "1/3", 0.5], ["Sb", "1a", 0, 0, 0], ["Sb", "1d", "1/3", "2/3", 0.5]], "relaxed_in": "r²SCAN+rVV10", "starting_structure": "a calculated one from the Open Quantum Materials Database"}, "values": {"refractive_index_at_long_wavelengths": 2.56, "electronic_permittivity": 6.57, "refractive_index_at_589_nm": 2.43, "refractive_index_at_589_nm_by_polarisation": {"across c": 2.21, "along c": 2.89}, "birefringence_at_long_wavelengths": 0.067, "birefringence_at_589_nm": 0.685, "abbe_number": null, "onset_of_direct_absorption_at_1_per_μm_eV": 1.12, "onset_above_band_gap_eV": 0.39, "onset_of_direct_absorption_at_10_per_μm_eV": 1.64, "direct_absorption_at_589_nm_per_μm": 46, "efficiency_of_an_ideal_solar_cell_0.5_μm_thick_by_direct_absorption_percent": 17.6}, "ground_state": {"method": "r²SCAN+rVV10", "program": "dft", "energy_above_hull_meV_per_atom": 17, "magnetic_order": "none"}, "notes_on_the_results": {"notes": ["Every transition is moved up by 0.27 eV, which makes the least direct gap 0.94 eV, as in HSE06. The band gap in HSE06 is 0.72 eV, and without phonons nothing is absorbed between the two.", "The transition across r²SCAN+rVV10's least direct gap, at Γ, is forbidden or nearly so: its Kane energy 2|p|²/m is under 0.01 eV. The first transition at that point whose mean Kane energy is 1 eV or more lies 0.32 eV higher.", "Some polarisation reaches 1 per μm at 1.01 eV, and at 1.27 eV all of them do, a spread of 0.26 eV. By axis, it is first reached at 1.27 eV across c and 1.01 eV along c.", "Up to 8 eV, the mean ε₂, smoothed by 0.1 eV, has peaks of 8.9 at 2.0 eV, 7.5 at 3.1 eV, 8.5 at 3.6 eV and 2.8 at 5.8 eV.", "Light of 589 nm lies above the direct gap, so the index there is the real part of a complex one, which we haven't tested and which can change fast with the wavelength. The mean index doesn't rise from 656 nm to 486, where it is 3.45 and 2.04, so it has no Abbe number.", "Sunlight (AM1.5G) offers 59.3 mA/cm² above the band gap of 0.72 eV, of which a film 500 nm thick on a mirror, with no reflection at its front, absorbs 43.7 by direct transitions. With only the radiative loss of a perfect absorber with that gap, a film's efficiency would be 17.6%.", "Spin–orbit coupling, which is left out, narrows the least direct gap by 0.18 eV, and may move the onsets by as much.", "The onsets share the error of HSE06's gap. In our tests on 27 semiconductors to which it gave under 1 eV, HSE06 missed the measured gap by 0.2 eV on average.", "The remaining notes are on the crystal's structure and ground state.", "In r²SCAN+rVV10, a gap as narrow as this crystal's is often half the real one, or less."]}, "run_times": {"this_property": ["HSE06 single point with band energies (8 atoms, 75 k-points, bands at 5 k-points): 95 s on 16 vCPUs (Intel Xeon).", "r²SCAN+rVV10 single point with independent-particle optics (8 atoms, 108 k-points, 108 bands, k·p interpolation between the k-points): 88 s on 4 vCPUs (Intel Xeon).", "r²SCAN+rVV10 single point with independent-particle optics (8 atoms, 108 k-points, 1 k-point for the optics, 17 empty bands): 47 s on 4 vCPUs (Intel Xeon).", "Together these used 34 vCPU-minutes."]}}